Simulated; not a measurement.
{"formula": "K3Ag2NiF9", "space_group": "P-3m1", "property": "relaxed structure and formation energy", "method": {"name": "r²SCAN+U (U = 2.4 eV on Ni)", "program": "dft", "known_error": "On oxides and halides with a U in our tests, it missed measured formation enthalpies by 0.03 eV per atom and volumes by 1% on average. Its competing phases and elements may have used any of our builds. Put on one zero, their energies agreed within 0.13 meV per atom in nine of ten, but about one magnetic run in fifty ended in another state."}, "notes": ["A learned potential took the relaxation's first steps, and DFT finished it. No distortion of lower symmetry was looked for, except any that an order of spins or orbitals brings, so the crystal may be unstable against one.", "The hull is built from a list of measured and predicted phases of these elements, in the same method. Most of those were relaxed by a learned potential and then loosely by DFT, which in a few left the potential's cell as it was.", "The energies of the metals with a U, and of O₂, F₂ and Cl₂, each have a shift that is fitted to measured formation enthalpies.", "In our tests on fluorides of Cr and Co, the method favoured the metal's higher valence by about 0.2 eV per metal atom, which bears on the energy above the hull.", "The states at the Fermi level are averaged over about 0.1 eV.", "A label such as K1 counts that element's sites, in the structure's order.", "The formation energy is relative to bcc K, fcc Ag, Ni's fitted energy and F₂'s fitted energy.", "Our list of phases has no other structure of this formula, so none was compared.", "r²SCAN+U can choose the wrong magnetic order, or give one to a crystal that really has none."], "caution": "Some of these results are doubtful; see the notes after them.", "values": {"formation_energy_eV_per_atom": -2.248, "energy_above_hull_meV_per_atom": 15, "band_gap_eV": 0.0, "states_at_fermi_level_per_eV_per_atom": 0.11, "unenhanced_sommerfeld_coefficient_mJ_per_K2_per_mol_of_atoms": 0.26, "density_g_per_cm3": 4.16, "volume_Å3_per_atom": 14.99, "magnetic_order": "ferrimagnetic", "kind_of_order_is_decided_in_this_method": true, "net_moment_μB_per_formula_unit": 0.0, "dimensions_of_bonding": 3, "is_polar": false, "nearest_neighbours_Å": {"Ni–F": 1.97, "Ag–F": 2.16, "K–F": 2.97}, "neighbours": {"K1": "12 F (6 at 2.98 and 6 at 3.00 Å) [KF₁₂ cuboctahedron]", "K2": "12 F (3 at 2.97, 6 at 2.98 and 3 at 2.99 Å) [KF₁₂ cuboctahedron]", "Ag": "6 F (3 at 2.16 and 3 at 2.20 Å) [AgF₆ octahedron]", "Ni": "6 F at 1.97 Å [NiF₆ octahedron]", "F1": "2 Ag at 2.16 Å (180° apart) and 4 K (2 at 2.98 and 2 at 2.99 Å)", "F2": "1 Ni at 1.97 Å, 1 Ag at 2.20 Å (Ni–F–Ag 179°) and 4 K (1 at 2.97, 2 at 2.98 and 1 at 3.00 Å)"}, "shortest_distances_of_other_pairs_Å": {"K–Ag": 3.56, "K–Ni": 3.65}, "lowest_mixture_of_other_formulas": [{"formula": "KAgF3", "space_group": "Pnma", "share_of_atoms": 0.667, "formation_energy_eV_per_atom": -2.057, "structure_is_from": "the Materials Project"}, {"formula": "KNiF3", "space_group": "Pm-3m", "share_of_atoms": 0.333, "formation_energy_eV_per_atom": -2.675, "structure_is_from": "the Materials Project"}], "energy_above_that_mixture_meV_per_atom": 15}, "structure": {"cell": {"a": 5.958, "c": 7.316}, "sites": [["K", "1a", 0, 0, 0], ["K", "2d", "1/3", "2/3", 0.3347], ["Ag", "2d", "1/3", "2/3", 0.822], ["Ni", "1b", 0, 0, 0.5], ["F", "3e", 0.5, 0, 0], ["F", "6i", 0.1564, 0.8436, 0.6543]], "relaxed_in": "r²SCAN+U (U = 2.4 eV on Ni)", "before_relaxation": {"source": "a calculated one from the Alexandria database", "space_group": "P-3m1", "cell": {"a": 6.054, "c": 7.441}, "sites": [["K", "1a", 0, 0, 0], ["K", "2d", "1/3", "2/3", 0.3378], ["Ag", "2d", "1/3", "2/3", 0.8238], ["Ni", "1b", 0, 0, 0.5], ["F", "3e", 0.5, 0, 0], ["F", "6i", 0.1566, 0.8434, 0.6554]]}}, "notes_on_the_results": {"notes": ["Through its 6 F, Ag shares corners with 3 Ag (Ag–F–Ag 180°) and 3 Ni. Through its 6 F, Ni shares corners with 6 Ag. That count leaves out K.", "The relaxed crystal is itself among the listed phases, one from Alexandria.", "Occupations of the d shells' natural orbitals, out of 1 for each spin, with U = 2.4 eV on Ni: Ni, majority 1.00 × 3, 0.96 × 2 and minority 1.00 × 3, 0.12 × 2.", "The electrons with a U may settle in several states, and this is the lowest that a search found in this cell.", "Its Fermi level lies about 1.1 eV below a gap of about 2.9 eV, with 2 holes between them for every 15 atoms.", "The crystal comes out as a metal with its U, which suits insulators: a U favours moments, and an order of charges or orbitals that would open a gap can be missed."]}, "run_times": {"relaxation_and_ground_state": ["The learned potential PET-OMat, first guess at the structure, which DFT may not use (15 atoms): 8 s on 4 vCPUs (AMD EPYC).", "r²SCAN+U single point, 2 runs (15 atoms, spin-polarised): 39 s (144 k-points, light settings) and 2.4 min (36 k-points) on 4 vCPUs (Intel Xeon).", "r²SCAN+U search for the lowest filling of the orbitals, 2 runs (15 atoms, 18 k-points, spin-polarised, light settings): 12 to 16 s each on 4 vCPUs (Intel Xeon).", "r²SCAN+U single point, 6 runs (15 atoms): from 9 s (36 k-points, spin-polarised, light settings) to 18 s (144 k-points, spin-polarised, light settings) on 4 vCPUs (Intel Xeon), summing to 75 s.", "r²SCAN+U single point, 11 runs (spin-polarised): from 8 s (30 atoms, 72 k-points, light settings) to 3.4 min (60 atoms, 144 k-points) on 16 vCPUs, summing to 8.0 min.", "r²SCAN+U relaxation, 3 runs (spin-polarised): from 19 s (15 atoms, 240 k-points, 6 steps) to 76 s (30 atoms, 108 k-points, 8 steps) on 16 vCPUs (Intel Xeon), summing to 2.7 min.", "r²SCAN+U single point with band energies, 5 runs (15 atoms, 576 k-points, spin-polarised): from 13 s (bands at 14 k-points) to 38 s (bands at 117 k-points) on 16 vCPUs, summing to 1.9 min.", "Together these used 3.7 vCPU-hours."]}}